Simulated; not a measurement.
{"formula": "La4SnAsS2", "space_group": "P2/m", "property": "electric field gradients and quadrupole couplings", "method": {"name": "r²SCAN+rVV10", "program": "dft", "known_error": "In our tests on 74 crystals, 83 quadrupole couplings of various elements lay typically 10% from the measured ones, and within 25% four times in five, though small ones can be far off."}, "notes": ["The gradients are for atoms at rest. Vzz is the tensor's principal value of largest size. A coupling is the size of eQVzz/h, for the isotope's tabulated quadrupole moment Q (Stone, IAEA, INDC(NDS)-0833, 2021). A site's number counts its element's sites in the structure's order.", "Spin–orbit coupling is left out, which can move the gradients at and beside Sn. In our tests it moved some heavy elements' by next to nothing, and Bi's in Bi₂Se₃ by over half."], "caution": "Some of these results are doubtful; see the notes after them.", "structure": {"cell": {"a": 7.461, "b": 4.356, "c": 7.559, "beta": 109.79}, "sites": [["La", "2m", 0.2547, 0, 0.7456], ["La", "2n", 0.2612, 0.5, 0.2602], ["Sn", "1a", 0, 0, 0], ["As", "1f", 0, 0.5, 0.5], ["S", "1e", 0.5, 0.5, 0], ["S", "1g", 0.5, 0, 0.5]], "relaxed_in": "r²SCAN+rVV10", "starting_structure": "a calculated one from the Alexandria database"}, "values": {"sites": {"La1": {"Vzz_1e21_V_per_m2": -2.58, "asymmetry": 0.59, "isotope": "139La", "quadrupole_coupling_size_MHz": 12.9, "highest_NQR_line_MHz": 2.66}, "La2": {"Vzz_1e21_V_per_m2": 3.11, "asymmetry": 0.75, "isotope": "139La", "quadrupole_coupling_size_MHz": 15.5, "highest_NQR_line_MHz": 3.12}, "Sn": {"Vzz_1e21_V_per_m2": -1.23, "asymmetry": 0.73}, "As": {"Vzz_1e21_V_per_m2": 1.98, "asymmetry": 0.24, "Vzz_axis": "at 56° to its shortest bond (to La)", "isotope": "75As", "quadrupole_coupling_size_MHz": 14.9, "highest_NQR_line_MHz": 7.53}, "S1": {"Vzz_1e21_V_per_m2": -1.6, "asymmetry": 0.32, "isotope": "33S", "quadrupole_coupling_size_MHz": 2.68, "highest_NQR_line_MHz": 1.37}, "S2": {"Vzz_1e21_V_per_m2": -1.37, "asymmetry": 0.05, "isotope": "33S", "quadrupole_coupling_size_MHz": 2.3, "highest_NQR_line_MHz": 1.15}}}, "ground_state": {"method": "r²SCAN+rVV10", "program": "dft", "energy_above_hull_meV_per_atom": 55, "magnetic_order": "none"}, "notes_on_the_results": {"notes": ["By Löwdin's projections, As's p orbital along the axis of Vzz holds 1.32 electrons, and the two across it 1.31 each on average. These counts move charge from anions to cations, so they compare only between sites with like neighbours, and to about 0.03 electron. In our tests an imbalance of under 0.2 electron followed the gradient poorly.", "At La1, La2, Sn, S1 and S2, a coarser mesh of k-points may change the gradient by up to a quarter, or by 0.04 × 10²¹ V/m² where it is small."]}, "run_times": {"this_property": ["r²SCAN+rVV10 single point with electric field gradients, 2 runs (8 atoms): 21 s (864 k-points) and 25 s (1,760 k-points) on 16 vCPUs (AMD EPYC).", "r²SCAN+rVV10 single point (8 atoms, 384 k-points): 16 s on 16 vCPUs (AMD EPYC).", "Together these used 17 vCPU-minutes."]}}